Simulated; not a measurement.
{"formula": "Mg3HfCu8", "space_group": "P3m1", "property": "Bader charges", "method": {"name": "r²SCAN, with Bader's analysis of the density", "program": "our DFT code", "known_error": "In our tests on over 100 crystals, our DFT code's and VASP's mean charges of an element differed by 0.01 e in the median, and by about 0.3 e at most, in perchlorates, where our DFT code's match a calculation with all the electrons."}, "notes": ["Sites are numbered by element in the order of the structure's list, and are given only where an element's atoms differ by 0.05 e or more.", "A Bader charge is not an oxidation state: in a salt it's usually smaller, and in an alloy it also counts how the atoms share the space.", "Our own script averages the atoms' charges, and gives any maximum of the density on a bond between two like atoms of a non-metal or metalloid to those atoms.", "Electrons between the atoms, as in an electride, count as an atom's unless the density has a maximum there.", "The values leave out spin–orbit coupling."], "values": {"mean_charges_e": {"Mg": 1.57, "Hf": 1.37, "Cu": -0.76}, "charges_of_unlike_sites_e": {"Cu1": -0.78, "Cu2": -0.72, "Cu3": -0.77, "Cu4": -0.75}, "mean_basin_volumes_Å3": {"Mg": 6.0, "Hf": 15.9, "Cu": 16.9}}, "structure": {"cell": {"a": 4.936, "c": 7.996}, "sites": [["Mg", "1a", 0, 0, 0], ["Mg", "1a", 0, 0, 0.3718], ["Mg", "1b", "1/3", "2/3", 0.4831], ["Hf", "1b", "1/3", "2/3", 0.865], ["Cu", "1c", "2/3", "1/3", 0.4327], ["Cu", "1c", "2/3", "1/3", 0.9306], ["Cu", "3d", 0.4981, 0.5019, 0.1783], ["Cu", "3d", 0.8361, 0.1639, 0.6822]], "relaxed_in": "r²SCAN", "starting_structure": "a calculated one from the Alexandria database"}, "ground_state": {"method": "r²SCAN", "program": "our DFT code", "energy_above_hull_meV_per_atom": 4, "magnetic_order": "none"}, "run_times": {"this_property": ["Our DFT code, r²SCAN single point with Bader charges (12 atoms, 700 k-points): 61 s on 4 vCPUs (AMD EPYC)."]}}